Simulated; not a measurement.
{"formula": "CuAlGeS4", "space_group": "I-4", "property": "piezoelectric response", "method": {"name": "r²SCAN, from the Berry phases and stresses of strained cells, the Born charges and the vibrations at Γ, at 0 K", "program": "dft", "known_error": "In our tests of r²SCAN on three crystals like wurtzite, d₃₃ was 2 to 20% from the measured one, and a soft crystal's coefficients, or those whose electrons' and atoms' parts largely cancel, can be much further off."}, "notes": ["The coefficients are the independent ones of one domain, in Voigt's notation, with x along a and y in the plane of a and b. e is for a held strain, and d for a free crystal. Both change sign in the inverted crystal.", "The remaining notes are on the crystal's structure and ground state.", "r²SCAN puts Cu's and Ag's filled d levels too high, so such a compound's gap is typically 0.6 to 1.1 eV too narrow, and can close."], "caution": "Some of these results are doubtful; see the notes after them.", "structure": {"cell": {"a": 5.338, "c": 10.031}, "sites": [["Cu", "2a", 0, 0, 0], ["Al", "2b", 0, 0, 0.5], ["Ge", "2c", 0, 0.5, 0.25], ["S", "8g", 0.2452, 0.2498, 0.3719]], "relaxed_in": "r²SCAN", "starting_structure": "a calculated one, made by putting other elements into a structure from the Materials Project or the Crystallography Open Database and relaxing it with the learned potential PET-OMat"}, "values": {"largest_longitudinal_e_C_per_m2": 0.16, "largest_longitudinal_d_pC_per_N": 2.1, "largest_shear_d_pC_per_N": 5.7, "size_of_hydrostatic_d_pC_per_N": 0.0, "largest_longitudinal_g_mV_m_per_N": 27.9, "largest_thickness_coupling_k2_percent": 0.3, "largest_shear_thickness_coupling_k2_percent": 0.8, "largest_clamped_film_e31f_C_per_m2": 0.19, "largest_harvesting_figure_GPa": 0.43, "e_C_per_m2": {"e14": -0.07, "e15": 0.09, "e31": 0.08, "e36": -0.17}, "d_pC_per_N": {"d14": -1.6, "d15": 2.0, "d31": 1.6, "d36": -4.6}, "elastic_constants_GPa": {"C11": 74.3, "C12": 28.2, "C13": 44.8, "C33": 84.9, "C44": 45.0, "C66": 36.5, "C16": -0.5}}, "ground_state": {"method": "r²SCAN", "program": "dft", "energy_above_hull_meV_per_atom": 0, "magnetic_order": "none"}, "notes_on_the_results": {"notes": ["The longitudinal e is largest in size along (x, y, z) = (0.35, 0.74, 0.58), at −0.16 C/m². Of that, +0.42 comes from the electrons with the atoms held, and −0.58 from the atoms' shifts.", "A plate's most nearly longitudinal thickness vibration has a coupling k² of up to 0.3%, with the plate's normal along (x, y, z) = (0.33, 0.79, 0.51). Along it, the static permittivity with the cell held is 8.2, and the stiffness against stretching is 102 GPa. A shear thickness vibration's k² is up to 0.8%, with the normal along (x, y, z) = (−0.26, 0.70, 0.66). Its motion is along (x, y, z) = (0.95, 0.28, 0.13), with an e of 0.15 C/m² in size and a stiffness at zero field of 37.5 GPa. The static permittivity along that normal is 8.4.", "In a film that its substrate holds in the plane, the transverse coefficient e₃₁,f, which is the charge on its faces for a stretch in the plane, is up to 0.19 C/m² in size, with the film's normal along c. With that normal, e₃₁,f is −0.19 C/m² for a stretch along (x, y, z) = (0.54, 0.84, 0.00), against +0.19 for one across that. Of the −0.19, +0.46 comes from the electrons with the atoms held, and −0.65 from the atoms' shifts, to which the vibration at 369 cm⁻¹ (74% S and 25% Ge, by kinetic energy) gives −0.34. The harvesting figure e₃₁,f²/ε is up to 0.43 GPa, with the normal along c, where the film's relative permittivity is 9.2.", "In size, the largest longitudinal d is 2.1 pC/N, along (x, y, z) = (0.33, 0.75, 0.58). The largest voltage coefficient g of a plate with electrodes on its faces, which is d over the free crystal's permittivity, both along its normal, is 27.9 mV m/N, along (x, y, z) = (0.33, 0.76, 0.56). The largest shear coefficient of any cut is 5.7 pC/N in size, with the field along c, and the shear in the plane normal to the field. The crystal isn't polar, so an equal pressure on all sides gives no polarisation.", "The electrons' and the atoms' parts largely cancel, so e and the figures that follow from it are rough."]}, "run_times": {"this_property": ["r²SCAN DFPT Γ-point phonons, permittivity and Born charges with their ground state (7 atoms, 5×5×5 k-mesh, further k-points of its own for the field's response): 20 s on 16 vCPUs (AMD EPYC).", "r²SCAN single point with Berry-phase polarisation, 5 runs (7 atoms, 5×5×5 k-mesh): 8 to 15 s each on 4 vCPUs (AMD EPYC), summing to 59 s.", "Together these used 9.3 vCPU-minutes."]}}